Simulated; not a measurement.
{"formula": "Sr2ZnAl2", "space_group": "Immm", "property": "relaxed structure and formation energy", "method": {"name": "r²SCAN", "program": "dft", "known_error": "On alloys and other crystals with few anions or none in our tests, it missed measured formation enthalpies by 0.05 eV per atom and volumes by 1.5% on average. Its competing phases and elements may have used any of our builds. Put on one zero, their energies agreed within 0.13 meV per atom in nine of ten, but about one magnetic run in fifty ended in another state."}, "notes": ["A learned potential took the relaxation's first steps, and DFT finished it. No distortion of lower symmetry was looked for, except any that an order of spins or orbitals brings, so the crystal may be unstable against one.", "The hull is built from a list of measured and predicted phases of these elements, in the same method. Most of those were relaxed by a learned potential and then loosely by DFT, which in a few left the potential's cell as it was.", "The states at the Fermi level are averaged over about 0.1 eV.", "The formation energy is relative to fcc Sr (ferromagnetic in r²SCAN, unlike the real metal; the moments lower that metal by about 8 meV per Sr atom), hcp Zn and fcc Al.", "Our list of phases has no other structure of this formula, so none was compared."], "structure": {"cell": {"a": 4.528, "b": 5.696, "c": 10.476}, "sites": [["Sr", "4i", 0, 0, 0.3039], ["Zn", "2b", 0, 0.5, 0.5], ["Al", "4g", 0, 0.2475, 0]], "relaxed_in": "r²SCAN", "before_relaxation": {"source": "a calculated one from the Alexandria database", "space_group": "Immm", "cell": {"a": 4.586, "b": 5.728, "c": 10.439}, "sites": [["Sr", "4i", 0, 0, 0.3052], ["Zn", "2b", 0, 0.5, 0.5], ["Al", "4g", 0, 0.2506, 0]]}}, "values": {"formation_energy_eV_per_atom": -0.206, "energy_above_hull_meV_per_atom": 71, "cohesive_energy_eV_per_atom": 2.66, "band_gap_eV": 0.0, "states_at_fermi_level_per_eV_per_atom": 0.46, "unenhanced_sommerfeld_coefficient_mJ_per_K2_per_mol_of_atoms": 1.09, "density_g_per_cm3": 3.62, "volume_Å3_per_atom": 27.02, "magnetic_order": "none", "dimensions_of_bonding": 3, "is_polar": false, "nearest_neighbours_Å": {"Zn–Al": 2.67, "Sr–Al": 3.38}, "neighbours": {"Sr": "6 Al (4 at 3.38 and 2 at 3.48 Å), 4 Zn (2 at 3.51 and 2 at 3.91 Å) and 4 Sr at 3.81 Å", "Zn": "4 Al at 2.67 Å and 8 Sr (4 at 3.51 and 4 at 3.91 Å) [icosahedron]", "Al": "2 Zn at 2.67 Å, 2 Al at 2.82 and 2.88 Å and 6 Sr (4 at 3.38 and 2 at 3.48 Å)"}, "lowest_mixture_of_other_formulas": [{"formula": "Sr4Al5", "space_group": "P6_3/mmc", "share_of_atoms": 0.5, "formation_energy_eV_per_atom": -0.282, "structure_is_by_analogy": true}, {"formula": "Sr2Zn2Al", "space_group": "Immm", "share_of_atoms": 0.389, "formation_energy_eV_per_atom": -0.257, "structure_is_from": "Alexandria"}, {"formula": "SrZn2Al2", "space_group": "I4/mmm", "share_of_atoms": 0.111, "formation_energy_eV_per_atom": -0.329, "structure_is_by_analogy": true}], "energy_above_that_mixture_meV_per_atom": 71}, "notes_on_the_results": {"notes": ["No lower state came from starting with parallel or opposed spins."]}, "run_times": {"relaxation_and_ground_state": ["The learned potential PET-MAD, first guess at the structure, which DFT may not use (5 atoms): 8 s on 4 vCPUs (AMD EPYC).", "r²SCAN single point, 9 runs: from 9 s (5 atoms, 240 k-points, light settings) to 33 s (10 atoms, 120 k-points, spin-polarised, light settings) on 4 vCPUs (Intel Xeon), summing to 2.7 min.", "r²SCAN single point, 2 runs (10 atoms, spin-polarised, light settings): 7 s (120 k-points) and 15 s (128 k-points) on 16 vCPUs (Intel Xeon).", "r²SCAN relaxation (5 atoms, 300 k-points, 6 steps): 24 s on 4 vCPUs (Intel Xeon).", "r²SCAN relaxation (5 atoms, 768 k-points, 6 steps): 11 s on 16 vCPUs (Intel Xeon).", "r²SCAN single point with band energies (5 atoms, 320 k-points, bands at 322 k-points): 11 s on 16 vCPUs (Intel Xeon).", "Together these used 25 vCPU-minutes."]}}